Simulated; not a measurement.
{"formula": "PrTiGe", "space_group": "P4/nmm", "property": "pair of antisites", "of": {"defect": "two of Ge, Pr and Ti on each other's sites", "charge": 0}, "method": {"name": "r²SCAN supercell, relaxed in a fixed cell", "program": "our DFT code", "known_error": "It wasn't checked against measurement; in our tests larger cells changed it by up to 0.52 eV, and may change it by more where the two atoms aren't neighbours or leave their sites."}, "notes": ["The remaining notes are on the crystal's structure and ground state.", "Pr is calculated as trivalent, with its 4f electrons held in the core, so their moment and levels are left out. Its PAW file is pslibrary's, regenerated with an added f projector that was set by agreement with VASP.", "r²SCAN can give a metal moments that are too large, or that the real one lacks, and can choose the wrong order."], "caution": "The crystal's structure or ground state is in some doubt; see the notes after the results.", "values": {"energy_to_exchange_two_nearby_atoms_eV": null}, "structure": {"origin_choice": 2, "cell": {"a": 4.127, "c": 8.15}, "sites": [["Pr", "2c", 0.25, 0.25, 0.3485], ["Ti", "2a", 0.75, 0.25, 0], ["Ge", "2c", 0.25, 0.25, 0.7816]], "relaxed_in": "r²SCAN", "starting_structure": "a measured one from the Crystallography Open Database"}, "ground_state": {"method": "r²SCAN", "program": "our DFT code", "energy_above_hull_meV_per_atom": 5, "magnetic_order_without_4f_moments": "antiferromagnetic"}, "notes_on_the_results": {"notes": ["Its energy isn't settled. The crystal itself has a lower form, into which the defect lets it relax. With both atoms back on their own sites, the supercell of 48 atoms relaxes to 10 meV per atom under the crystal, or 0.46 eV in all. There Ti has moved furthest, by 0.01 Å, and to within 0.1 Å the space group is Pmma. In a metal, so small a gain may come from the sampling of k-points. It changes the moments of atoms over 5.0 Å away by up to 0.3 μB, so the supercell has left the crystal's magnetic state. In a supercell of 48 atoms that repeats every 10.0 Å, the calculation gave 2.58 eV for the exchange of Pr–Ti (3.50 Å). The cell's net moment changed by 9.93 μB. A lone swap's energy in this crystal may be very different, so nothing here counts as a value. A learned potential (PET-OMat) gave DFT its first guess.", "The remaining notes are on the crystal's structure and ground state.", "The crystal lies 5 meV per atom above another structure of this formula, one built by analogy in space group I4/mmm.", "In its magnetic order, a distortion shifts atoms by up to 0.06 Å, which is averaged out in the structure that is given."]}, "run_times": {"this_property": ["The learned potential PET-OMat, relaxations of a supercell with an antisite pair (48 atoms, 9 defect positions): 45 s on 16 vCPUs (AMD EPYC).", "Our DFT code, r²SCAN relaxation in a fixed cell, 6 runs (48 atoms, 16 k-points, spin-polarised): from 3.3 min (4 steps) to 7.6 min (6 steps) on 16 vCPUs (Intel Xeon), summing to 29 min.", "Our DFT code, r²SCAN single point, 9 runs (spin-polarised): from 48 s (24 atoms, 32 k-points) to 21 min (48 atoms, 128 k-points) on 16 vCPUs (Intel Xeon), summing to 66 min.", "Together these used 25 vCPU-hours.", "Its runs, timed or not, include those on the perfect crystal."]}}